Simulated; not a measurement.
{"formula": "ZrAu2", "space_group": "I4/mmm", "property": "relaxed structure and ground state", "method": {"name": "BLYP", "program": "dft", "in_general": "The crystal is relaxed with density functional theory in a plane-wave PAW code, using BLYP, a GGA functional, with spin. DFT starts from a learned potential's guess (PET-MAD or PET-OMat) where that lies near the starting structure, and from the starting structure too where the guess goes far. A few collinear magnetic orders are tried wherever a moment survives, and the relaxation keeps the starting symmetry unless such an order lowers it. All this is at 0 K, for perfectly ordered crystals, without zero-point energy, spin–orbit coupling, a Hubbard U or long-range dispersion forces."}, "caution": "Some of these results are doubtful; see the notes after them.", "structure": {"cell": {"a": 3.684, "c": 8.937}, "sites": [["Zr", "2a", 0, 0, 0], ["Au", "4e", 0, 0, 0.3339]], "relaxed_in": "BLYP", "starting_structure": "a calculated one from the Materials Project", "before_relaxation": {"space_group": "I4/mmm", "cell": {"a": 3.57, "c": 8.831}, "sites": [["Zr", "2a", 0, 0, 0], ["Au", "4e", 0, 0, 0.3317]]}}, "values": {"volume_Å3_per_atom": 20.21, "density_g_per_cm3": 13.28, "formation_energy_eV_per_atom": -0.62, "band_gap_eV": 0.0, "magnetic_order": "ferromagnetic", "net_spin_moment_μB_per_formula_unit": 0.12, "largest_atomic_spin_moment_μB": 0.07}, "notes_on_the_results": {"notes": ["Relaxed ZrAu₂: space group I4/mmm, 3 atoms in the primitive cell, 20.21 Å³ per atom, 13.28 g/cm³", "Neighbours: Zr has 10 Au (2 at 2.98 and 8 at 3.00 Å) and 4 Zr at 3.68 Å. Au has 5 Au (1 at 2.97 and 4 at 3.01 Å) and 5 Zr (1 at 2.98 and 4 at 3.00 Å).", "Formation energy: −0.620 eV per atom, from hcp Zr (space group P6_3/mmc) and fcc Au (space group Fm-3m).", "Magnetism: undecided, since the lowest states are too close to rank with confidence. The results here are for one of them, which is ferromagnetic, with a net moment of 0.12 μB per formula unit (μ₀M = 0.023 T). The moments within atomic spheres, whose radii are about 0.4 of each atom's shortest bond and so grow with it, are Zr 0.07 μB. DFT often gives a metal weak moments that the real one lacks, so these may not be real.", "No state is clearly lower than this one, of those found from six collinear starts. On the structure relaxed from parallel spins, rougher runs with fewer k-points give the states these energies in meV per Zr: parallel, −0.9; no moments, 0. With each relaxed and with the full k-points, the best other state lies 0.9 meV per Zr higher. One rougher run, whose opposed spins are slight within the atomic spheres, ended 1.1 meV per Zr below parallel spins, and isn't counted among the other states.", "Band gap (BLYP): none, so it is a metal. The density of states at the Fermi level, averaged over about 0.1 eV, is 0.68 per eV per atom. Its spin polarisation is 7%, in favour of the majority spin."]}, "run_times": {"this_calculation": ["BLYP single point, 8 runs: from 4 s (3 atoms, 147 k-points, spin-polarised) to 17 s (6 atoms, 256 k-points, spin-polarised, light settings) on 4 vCPUs (AMD EPYC), summing to 55 s.", "BLYP relaxation, 2 runs (3 atoms, 6 steps): 5 s (600 k-points) and 15 s (3,888 k-points) on 4 vCPUs (AMD EPYC).", "BLYP relaxation (3 atoms, 3,888 k-points, spin-polarised, 4 steps): 12 s on 16 vCPUs (Intel Xeon).", "BLYP single point with band energies (3 atoms, 3,888 k-points, bands at 336 k-points, spin-polarised): 15 s on 4 vCPUs (AMD EPYC).", "Together these used 9.2 vCPU-minutes."]}}